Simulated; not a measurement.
{"formula": "VFe5Al2", "space_group": "I4/mmm", "property": "optical response and colour of a metal", "method": {"name": "r²SCAN", "program": "dft", "known_error": "In our tests on 21 metals, its reflectance near 633 nm missed the measured one by 4 percentage points in the median, but by 19 to 28 in copper, TiN and AuAl₂, and in an earlier test by 38 in VN."}, "notes": ["The spectrum is that of independent particles, without local fields or spin–orbit coupling. The free electrons' damping isn't calculated, but taken as 0.1 eV. The transitions between bands are smeared by 0.1 eV, and their lifetimes, which would smooth peaks and dips, are left out.", "A reflectance is a flat surface's at normal incidence, and the colour is that of its mirror reflection in daylight. They and ε are means over polarisations. The film is free-standing and has that mean ε, and the sunlight is AM1.5G. The sphere is far smaller than the wavelength, and a value for a range is a mean over photon energy. The dip is the lowest clear local minimum from 390 to 750 nm, and its place is only rough.", "These are the figures of the magnetic order that is given, and can change much with that order. The plasma energy and colour can be far off if the moments are false.", "The lowest plasmon is taken as the first energy at which ε₁ rises through zero with an ε₂ under 2, or under 5 if that zero is sharp. The strongest peak of energy loss can lie far higher. Over 8 eV ε₁ often grazes zero, so the plasmon can be many eV wide, and another zero could have counted. Its energy hasn't been tested against measurement.", "The remaining notes are on the crystal's structure and ground state.", "r²SCAN puts the magnetic metals Cr, Fe and Co too low in energy beside many of their compounds, so one that has been made can seem unstable, most of all where that element is among its competing phases.", "r²SCAN can give a metal moments that are too large, or that the real one lacks, and can choose the wrong order."], "values": {"unscreened_plasma_energy_of_free_electrons_eV": 4.11, "least_unscreened_plasma_energy_over_polarisations_eV": 3.46, "polarisation_of_plasmon_and_onset": "across c", "lowest_plasmon_eV": 17.29, "interband_onset_eV": null, "reflectance_percent": {"450 nm": 58, "550 nm": 55, "633 nm": 52, "650 nm": 52}, "permittivity_at_633_nm": {"ε1": 6.7, "ε2": 23}, "dip_in_reflectance": {"wavelength_nm": 660, "reflectance_percent": 52}, "interband_ε2": {"0.5 eV": 63, "0.75 eV": 42, "1 eV": 34, "1.25 eV": 29, "1.5 eV": 24, "2 eV": 24, "3 eV": 19, "5 eV": 6.7}, "colour_CIELAB": {"L*": 79, "a*": -1, "b*": -2, "C*": 2}, "sunlight_absorbed_by_an_opaque_piece_percent": 41, "daylight_through_a_10_nm_film_percent": 17, "width_of_hyperbolic_range_eV": 0.0, "absorption_of_a_small_sphere_in_water_um2_per_um3": {"400 to 700 nm": 11, "700 to 1350 nm": 5.2}, "mean_interband_ε2_from_800_to_2500_nm": 36}, "structure": {"cell": {"a": 4.275, "c": 10.939}, "sites": [["V", "2a", 0, 0, 0], ["Fe", "2b", 0, 0, 0.5], ["Fe", "8g", 0, 0.5, 0.121], ["Al", "4e", 0, 0, 0.2537]], "relaxed_in": "r²SCAN", "starting_structure": "a calculated one from the Alexandria database"}, "ground_state": {"method": "r²SCAN", "program": "dft", "energy_above_hull_meV_per_atom": 92, "magnetic_order": "ferrimagnetic"}, "notes_on_the_results": {"notes": ["The free electrons' plasma energy is 4.11 eV (4.4 across c and 3.5 along c). The plasmon is given for light polarised across c, where the crystal conducts best. That polarisation's ε₁ first rises through zero at 1.24 eV, but with an ε₂ of 23 that is too damped to count as a plasmon. The lowest zero that is sharp, or has little loss, is the plasmon at 17.29 eV.", "For light polarised across c, the ε₂ of the transitions between bands is already over 1 at 0.3 eV, the lowest energy that is looked at, so no onset is given. A clear window, in which it stays under 1 just above the plasmon, is looked for only where the plasmon lies under 5 eV.", "The absorption of a small sphere of it in water has no strong, clear peak between 0.5 and 5 eV, but rises to 74 μm² per μm³ by 5 eV. The sphere's plasmon needs ε₁ near −3.5 and a small ε₂.", "From 0.47 eV to 1.15 eV, ε₁ is negative for one polarisation and positive for another, and that is the widest of several such stretches. But to count as hyperbolic it has to be larger in size than ε₂ in both, and no such range is 0.05 eV wide. Within that stretch it comes nearest at 0.92 eV, where ε is −15 + 32i across c and 16 + 48i along c."]}, "run_times": {"this_property": ["r²SCAN single point with independent-particle optics (8 atoms, 864 k-points, 120 bands, k·p interpolation between the k-points, spin-polarised): 3.3 min on 4 vCPUs (Intel Xeon)."]}}